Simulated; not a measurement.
{"formula": "Ag3VCl2F6", "space_group": "C2/m", "property": "band gap", "method": {"name": "HSE06, without phonons or spin–orbit coupling, but for the values that name the coupling", "program": "dft", "known_error": "In our tests on nine compounds of Cu with an early transition metal, HSE06 was usually too wide, by 0.3 eV on average, and in two such oxides of Ag it was within 0.25."}, "notes": ["Coordinates of k are in the reciprocal axes of the conventional cell."], "values": {"band_gap_eV": 1.26, "gap_type": "direct", "valence_top_at": "zone-boundary point k = (1, 0, −0.5)", "conduction_bottom_at": "zone-boundary point k = (1, 0, −0.5)", "least_direct_gap_eV": 1.26, "band_gap_with_spin_orbit_eV": 1.22}, "structure": {"cell": {"a": 13.177, "b": 6.646, "c": 4.578, "beta": 90.29}, "sites": [["Ag", "2a", 0, 0, 0], ["Ag", "4f", 0.25, 0.25, 0.5], ["V", "2d", 0, 0.5, 0.5], ["Cl", "4i", 0.1848, 0, 0.1505], ["F", "4i", 0.3911, 0, 0.7316], ["F", "8j", 0.0599, 0.3072, 0.7154]], "relaxed_in": "r²SCAN", "starting_structure": "a calculated one from the Alexandria database"}, "ground_state": {"method": "r²SCAN", "program": "dft", "energy_above_hull_meV_per_atom": 0, "band_gap_eV": 0.6, "magnetic_order": "none"}, "notes_on_the_results": {"notes": ["The gap with spin–orbit coupling is HSE06's, less the 0.04 eV that the coupling takes from the gap in r²SCAN on this structure."]}, "run_times": {"this_property": ["HSE06 single point with band energies (12 atoms, 64 k-points, bands at 4 k-points): 60 s on 16 vCPUs (Intel Xeon).", "r²SCAN+SOC single point with band energies (12 atoms, 64 k-points, with a search for the band edges over many further k-points): 14 s on 16 vCPUs (Intel Xeon).", "Together these used 20 vCPU-minutes.", "Of these, the runs added for a study of the band edges with spin–orbit coupling (methods run: r²SCAN+SOC) used 3.7 vCPU-minutes.", "A calculation may also rest on runs that weren't added for it."]}}